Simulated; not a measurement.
{"title": "Ge in place of Ga, by its depth in GaAs(111)B-2×2", "sort": "surface segregation", "process": "epitaxy on GaAs from the vapour, or its doping, pretreatment or contamination", "equation": "Ge (deep) + Ga (shallow) → Ge (shallow) + Ga (deep)", "surface": "GaAs(111)B-2×2: one As trimer and one rest atom in each 2×2 unit. It is clean.", "series": [{"series": "surface segregation, as the dopant changes (its sublattice: cation sites; crystal: GaAs; face: (111)B-2×2; cover: none)", "what_changes": "the dopant", "here": "Ge"}, {"series": "surface segregation, as the face changes (dopant: Ge; its sublattice: cation sites; crystal: GaAs; cover: none)", "what_changes": "the face", "here": "(111)B-2×2"}], "method": {"slab": "The slab has 10 atomic layers, and was built at the bulk's r²SCAN+rVV10 lattice constants. Its lowest two layers are held, as is the underside's ending of H on three dangling bonds in four and AsH₃ on the fourth. The top's reconstruction and cover were chosen, and weren't tested against others. The dopant was relaxed from the lattice's sites, and from those with four neighbours in the lattice also with one bond stretched. No other form, such as an interstitial, was searched for. For this record DFT relaxed all but the 45 held atoms of the slab's 150 (Ga₅₉GeAs₇₂H₁₈), in a periodic cell of 13.83 by 13.83 Å at 60° (1.66 nm²) that is 32.5 Å high.", "dft": "Plane-wave PAW DFT in our DFT code, with a cutoff of 510 eV (around which the plane waves fade out), a 2×2 mesh of k-points shifted from Γ by 0.5 and 0.5 of a step, Gaussian smearing of 0.02 eV and a dipole correction. Structures were converged on r²SCAN+rVV10's own forces, to 0.03 eV/Å unless a doubt says otherwise, by our optimiser, in which a learned potential only chooses the next point. Each energy is then a single point with a search for lower electronic states, magnetic ones included. The values in HSE06-D3(BJ), rev-vdW-DF2 and RPBE are such single points on r²SCAN+rVV10's structures, and not those methods' own minima or saddles. RPBE has no dispersion term, so can put a state that dispersion binds, as it does a large adsorbed molecule, far too high.", "search": "Each slab was relaxed by DFT from the built lattice, with no search for rebuilt forms, so a lower form may exist.", "warnings": "The optimiser's points go through the program's interface for dynamics, which can warn of a trajectory's energy whenever the search jumps to an unrelated structure. A real change of electronic state at a given structure shows against its single point, and is then listed as a doubt."}, "known_errors": ["This sort of step missed our check against measurements. Against 6 measured segregation enthalpies on Si(001) and Ge(001), r²SCAN+rVV10 was off by 0.29 eV on average (53% of their mean size), and too low in 4. On the same structures the error was 0.30 eV (53%) in HSE06-D3(BJ), 0.26 eV (47%) in rev-vdW-DF2, 0.28 eV (51%) in RPBE. Of 9 differences over 0.3 eV between those cases, r²SCAN+rVV10 had the right sign in 8, and was off by 0.39 eV (72%) on average. The references are all one laboratory's, from growth that may not have reached equilibrium, and no compound was checked.", "On our structures, mostly of non-metals, VASP's single points repeated 133 of r²SCAN+rVV10's barriers to 0.008 eV on average (1% of their mean size), and 159 reaction energies to 0.012 eV (1%). A finer k-mesh moved such values by under 0.01 eV on average (under 1%), and by 0.17 eV at most.", "Segregation energies can depend more on the k-mesh than that average, where the dopant gives a carrier. A dopant can also give its carrier to the surface's own states, and its energy then needn't have levelled off by the deep reference's layer.", "Energies are electronic ones, extrapolated to no smearing, with no zero-point, thermal or entropy terms and no spin–orbit coupling. They hold for this slab and coverage, and the slab's size wasn't varied for this case."], "doubts": ["Some of these results are doubtful; see the notes after them."], "values": [{"quantity": "segregation energy to the second atomic layer", "definition": "The neutral slab's energy with the Ge atom there, less that with it in the sixth atomic layer, so it's negative where the shallower site is favoured. There is one Ge atom to 166 Å² of the face, so neither state is the dilute bulk's. Where a layer has several such sites, the lowest counts.", "eV": {"r²SCAN+rVV10": -0.3, "HSE06-D3(BJ)": -0.3, "rev-vdW-DF2": -0.22, "RPBE": -0.34}, "agreement": "The slab's 3 methods with dispersion agree on the sign, and span 0.08 eV, or 27% of r²SCAN+rVV10's value. RPBE, without dispersion, has the same sign as r²SCAN+rVV10."}, {"quantity": "segregation energy to the fourth atomic layer", "definition": "As for the value before, at this site.", "eV": {"r²SCAN+rVV10": -0.08, "HSE06-D3(BJ)": -0.05, "rev-vdW-DF2": -0.12, "RPBE": -0.15}, "agreement": "The slab's 3 methods with dispersion agree on the sign, and span 0.07 eV. RPBE, without dispersion, has the same sign as r²SCAN+rVV10."}], "notes": ["rev-vdW-DF2's values are less sure, since the program warned of the state “Ge in the second atomic layer” (unconfirmed state).", "RPBE's values are less sure, since the program warned of the state “Ge in the second atomic layer” and the state “Ge in the sixth atomic layer” (unconfirmed state, changed spin)."], "states": {"about": "All of these are r²SCAN+rVV10's, unless a key names another method. An atom's number is its place in the cell, and a bonded neighbour is any atom within about 1.3 times the sum of the covalent radii, which at a saddle can be a mere contact. Bader's charges are left out where their basins were doubtful, and on a slab with covalent bonds between like atoms, where their signs can mislead. Löwdin's are on another scale, and are too positive by the electrons that their orbitals miss, as their mean shows. Atoms' moments are Hirshfeld's. A slab's gap and edges are those of the whole thin slab at its k-points, surface states and underside included, so they aren't the material's own. Those points omit Γ, so they can overstate even the slab's gap, and serve only to compare states. The dipole is the whole cell's, and is positive where its positive end is on top.", "each": [{"state": "Ge in the second atomic layer", "formula": "Ga₅₉GeAs₇₂H₁₈", "forms_relaxed_by_dft": 4, "bonded_neighbours_Å": {"Ge18": "As30 2.41, As7 2.43, As4 2.43, As6 2.44"}, "loewdin_charges_e": {"Ge18": 0.23, "mean of all atoms": 0.03}, "moments_muB": {"cell": 1.0, "As7": 0.12, "As4": 0.11, "As6": 0.11}, "gap_eV": {"r²SCAN+rVV10": 0.33, "HSE06-D3(BJ)": 0.53}, "band_edges_from_the_vacuum_eV": {"r²SCAN+rVV10": {"highest_filled": -4.16, "lowest_empty": -3.83}, "HSE06-D3(BJ)": {"highest_filled": -4.16, "lowest_empty": -3.63}}, "dipole_e_Å": -1.62, "positions_Å": "As4 8.11 2.06 22.79; As6 11.45 3.99 22.80; As7 8.11 5.93 22.80; Ge18 9.22 4.00 21.82; As30 9.22 3.99 19.41"}, {"state": "Ge in the fourth atomic layer", "formula": "Ga₅₉GeAs₇₂H₁₈", "forms_relaxed_by_dft": 4, "bonded_neighbours_Å": {"Ge41": "As30 2.47, As53 2.49, As27 2.50, As31 2.50"}, "loewdin_charges_e": {"Ge41": 0.17, "mean of all atoms": 0.03}, "moments_muB": {"cell": 1.0, "Ge41": 0.11}, "gap_eV": {"r²SCAN+rVV10": 0.08, "HSE06-D3(BJ)": 0.22}, "band_edges_from_the_vacuum_eV": {"HSE06-D3(BJ)": {"highest_filled": -3.7, "lowest_empty": -3.48}}, "dipole_e_Å": -1.6, "positions_Å": "As27 5.74 1.99 19.69; As30 9.22 3.99 19.33; As31 5.72 6.02 19.70; Ge41 6.84 4.01 18.72; As53 6.91 3.99 16.24"}, {"state": "Ge in the sixth atomic layer", "formula": "Ga₅₉GeAs₇₂H₁₈", "forms_relaxed_by_dft": 4, "bonded_neighbours_Å": {"Ge67": "As53 2.51, As56 2.52, As79 2.52, As57 2.52"}, "loewdin_charges_e": {"Ge67": 0.15, "mean of all atoms": 0.03}, "moments_muB": {"cell": 1.0, "Ge67": 0.13}, "gap_eV": {"r²SCAN+rVV10": 0.15, "HSE06-D3(BJ)": 0.32}, "band_edges_from_the_vacuum_eV": {"r²SCAN+rVV10": {"highest_filled": -3.75, "lowest_empty": -3.6}, "HSE06-D3(BJ)": {"highest_filled": -3.7, "lowest_empty": -3.37}}, "dipole_e_Å": -1.57, "positions_Å": "As53 6.86 3.95 16.32; As56 10.46 6.01 16.32; As57 6.88 8.05 16.41; Ge67 8.07 6.01 15.53; As79 8.07 6.00 13.01"}]}, "notes_on_the_results": {"doubts": ["As DFT relaxed the state “Ge in the sixth atomic layer”, As53–Ge67 formed.", "The single point of the state “Ge in the fourth atomic layer” has a force of 0.13 eV/Å, where the run that made its structure had 0.01."]}, "run_times": ["r²SCAN+rVV10 relaxation in our DFT code, with the learned potential PET-MAD choosing the steps, 12 runs (150 atoms): 579 to 3,145 s each on 32 vCPUs (AMD EPYC, Intel Xeon).", "r²SCAN+rVV10 single point in our DFT code, with a search for lower electronic states, 12 runs (150 atoms): 494 to 2,706 s each on 32 vCPUs (AMD EPYC, AMD EPYC 9755, Intel Xeon).", "rev-vdW-DF2 single point in our DFT code, with a search for lower electronic states, 3 runs (150 atoms): 392 to 975 s each on 32 vCPUs (AMD EPYC, Intel Xeon).", "RPBE single point in our DFT code, with a search for lower electronic states, 3 runs (150 atoms): 292 to 605 s each on 32 vCPUs (AMD EPYC).", "HSE06-D3(BJ) single point in our DFT code, with a search for lower electronic states, 3 runs (150 atoms): 56 to 107 s each on one H100."]}